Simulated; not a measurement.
{"formula": "AgMg2InS4", "space_group": "I-42m", "property": "point defect", "of": {"defect": "Co on Mg's site"}, "method": {"name": "DD-RSH-CAM supercell at one k-point, with the atoms held where r²SCAN left them after a search in PBEsol, and corrected for its size", "program": "VASP 6.6.1, with our DFT code for the band gap and the permittivities, and pydefect 0.10.1 for the correction", "known_error": "Only four levels of V to Ni in semiconductors were checked, which were 0.5 eV from measured ones on average and up to 1.2."}, "notes": ["Charges from +3 to −3 were calculated, in a supercell of 48 atoms whose images lie 10.8 Å apart. There, at one mean-value k-point, away from Γ, VASP relaxed 35 defect structures with PBEsol, and then, with r²SCAN, the best at each charge that the defect held. A relaxation stops, often at its first step in the second functional, once it is predicted to gain under 4 meV more in the first or 8 meV in the second, and that gain is counted. One that runs out of steps may have up to 50 meV left. The size correction (after Kumagai and Oba) uses a static permittivity of 7.4 to 7.6 by axis.", "VASP then ran DD-RSH-CAM on six of the defect's structures and on the perfect cell, with the atoms held. Those are the states that were stable in r²SCAN or might become so, with any other spin that lay lowest in PBEsol but that neither of the two could hold, and the hybrid hasn't tested any other charge. The valence-band top is the perfect cell's highest level, moved by r²SCAN's step from its k-point to the true top, and the gap of 3.6 eV is DD-RSH-CAM's by our DFT code. DD-RSH-CAM's share of exact exchange falls from 100% at short range to 21% at long range, which is the inverse of the crystal's electronic permittivity, and is half way between at 0.4 Å.", "Where Co has a partly filled d or f shell, its levels are less sure, since its structures and spins come from semilocal functionals, and a hybrid too can misplace such a shell.", "Only the nearest neighbours are listed, so longer bonds may be left out.", "The remaining notes are on the crystal's structure and ground state.", "r²SCAN puts Cu's and Ag's filled d levels too high, so such a compound's gap is typically 0.6 to 1.1 eV too narrow, and can close."], "caution": "Some of these results are doubtful; see the notes after them.", "values": {"host_band_gap_eV": 3.61, "stable_charges": [0], "transition_levels": []}, "structure": {"cell": {"a": 5.797, "c": 11.238}, "sites": [["Ag", "2a", 0, 0, 0], ["Mg", "4d", 0, 0.5, 0.25], ["In", "2b", 0, 0, 0.5], ["S", "8i", 0.2429, 0.2429, 0.3698]], "relaxed_in": "r²SCAN", "starting_structure": "a calculated one from the Alexandria database"}, "ground_state": {"method": "r²SCAN", "program": "our DFT code", "energy_above_hull_meV_per_atom": 15, "magnetic_order": "none"}, "notes_on_the_results": {"notes": ["The defect is neutral at every Fermi level, with no level found in the gap. No positive state was found to be stable in the gap (though the crossing (+1/0) lies only 0.15 eV inside the valence band). No negative state was found to be stable in the gap.", "Counting from the valence-band top, the study from r²SCAN's energies, in HSE06's gap of 2.8 eV, has (+1/0) at 0.37 eV. That puts (+1/0) 2.45 eV below HSE06's conduction-band bottom.", "At a charge of 0, with three unpaired electrons and 97% of the atoms' spin on one Co, it has 4 S at 2.31 Å, where Mg had 4 S at 2.45 Å.", "In DD-RSH-CAM some of the charge is in a band at a charge of −3, so that state is left out.", "At a charge of +1, DD-RSH-CAM leaves a force of 1.1 eV/Å, net of any in the perfect cell, on an atom of a localised state that misses being stable by 0.15 eV, so that state might gain up to some tenths of an eV by relaxing."]}, "run_times": {"this_property": ["Our DFT code, r²SCAN DFPT permittivity and Born charges with their ground state (8 atoms, 75 k-points, further k-points of its own for the field's response): 34 s on 4 vCPUs (AMD EPYC).", "Our DFT code, RPA@r²SCAN dielectric matrix at one q-point with its ground state (8 atoms, 4 k-points, 788 empty bands, 150 eV screening cutoff): 19 s on 16 vCPUs (AMD EPYC).", "Our DFT code, DD-RSH-CAM single point (8 atoms, 75 k-points): 38 s on 16 vCPUs (AMD EPYC).", "Our DFT code, r²SCAN single point (8 atoms, 75 k-points): 7 s on 4 vCPUs (AMD EPYC).", "Our DFT code, HSE06 single point (8 atoms, 75 k-points): 27 s on 16 vCPUs (AMD EPYC).", "Our DFT code, r²SCAN single point with band energies (8 atoms, 5×5×5 k-mesh, bands at 4 k-points): 8 s on 4 vCPUs (AMD EPYC).", "Our DFT code, r²SCAN DFPT Γ-point phonons, permittivity and Born charges with their ground state (8 atoms, 75 k-points, further k-points of its own for the field's response): 19 s on 16 vCPUs (AMD EPYC).", "pydefect, finite-size charge corrections, 46 runs: 2 to 5 s each on 4 vCPUs (AMD EPYC), summing to 1.9 min.", "Its runs, timed or not, include those on the perfect crystal, and the semilocal search for the defect's structures."]}}